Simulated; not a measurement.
{"formula": "V3CSe3", "space_group": "P2_1/m", "property": "relaxed structure and formation energy", "method": {"name": "r²SCAN", "program": "dft", "known_error": "On layered and molecular crystals in our tests, it missed measured formation enthalpies by 0.09 eV per atom on average, and without dispersion forces made volumes 4% too large. Its competing phases and elements may have used any of our builds. Put on one zero, their energies agreed within 0.13 meV per atom in nine of ten, but about one magnetic run in fifty ended in another state."}, "notes": ["A learned potential took the relaxation's first steps, and DFT finished it. No distortion of lower symmetry was looked for, except any that an order of spins or orbitals brings, so the crystal may be unstable against one.", "The hull is built from a list of measured and predicted phases of these elements, in the same method. Most of those were relaxed by a learned potential and then loosely by DFT, which in a few left the potential's cell as it was.", "In our tests the cohesive energies of 22 transition metals missed by 0.4 eV per atom on average, and a compound carries its elements' errors in proportion.", "The states at the Fermi level are averaged over about 0.1 eV.", "A label such as V1 counts that element's sites, in the structure's order.", "The formation energy is relative to bcc V, graphite and trigonal Se.", "Our list of phases has no other structure of this formula, so none was compared.", "r²SCAN can give a metal moments that are too large, or that the real one lacks, and can choose the wrong order."], "structure": {"cell": {"a": 6.959, "b": 3.289, "c": 10.132, "beta": 91.58}, "sites": [["V", "2e", 0.0891, 0.25, 0.4052], ["V", "2e", 0.1192, 0.25, 0.8004], ["V", "2e", 0.697, 0.25, 0.3836], ["C", "2e", 0.1101, 0.25, 0.607], ["Se", "2e", 0.1254, 0.25, 0.1476], ["Se", "2e", 0.6234, 0.25, 0.6179], ["Se", "2e", 0.6335, 0.25, 0.1424]], "relaxed_in": "r²SCAN", "before_relaxation": {"source": "a calculated one from the Alexandria database", "space_group": "P2_1/m", "cell": {"a": 7.043, "b": 3.223, "c": 9.787, "beta": 91.53}, "sites": [["V", "2e", 0.0849, 0.25, 0.4016], ["V", "2e", 0.1199, 0.25, 0.8132], ["V", "2e", 0.7063, 0.25, 0.3824], ["C", "2e", 0.1078, 0.25, 0.6089], ["Se", "2e", 0.1302, 0.25, 0.1314], ["Se", "2e", 0.6188, 0.25, 0.6229], ["Se", "2e", 0.6266, 0.25, 0.1364]]}}, "values": {"formation_energy_eV_per_atom": -0.759, "energy_above_hull_meV_per_atom": 157, "cohesive_energy_eV_per_atom": 4.93, "band_gap_eV": 0.0, "states_at_fermi_level_per_eV_per_atom": 0.28, "unenhanced_sommerfeld_coefficient_mJ_per_K2_per_mol_of_atoms": 0.66, "density_g_per_cm3": 5.76, "volume_Å3_per_atom": 16.56, "magnetic_order": "antiferromagnetic", "kind_of_order_is_decided_in_this_method": true, "net_moment_μB_per_formula_unit": 0.0, "dimensions_of_bonding": 2, "is_polar": false, "nearest_neighbours_Å": {"V–C": 1.96, "V–Se": 2.44}, "neighbours": {"V1": "3 C (1 at 2.05 and 2 at 2.15 Å), 3 Se (2 at 2.61 and 1 at 2.63 Å) and 7 V at 2.73 to 3.05 Å [VC₃Se₃ octahedron, angles 78 to 100°]", "V2": "1 C at 1.96 Å, 5 Se (4 at 2.44 and 1 at 3.52 Å) and 6 V (2 at 2.82, 2 at 3.00 and 2 at 3.29 Å) [1 more Se at 3.87 Å]", "V3": "2 C at 2.12 Å (102° apart), 4 Se (1 at 2.44, 1 at 2.47 and 2 at 2.77 Å) and 3 V (1 at 2.73 and 2 at 2.82 Å) [VC₂Se₄ octahedron, uneven bonds, angles 73 to 102°]", "C": "6 V at 1.96 to 2.15 Å", "Se1": "4 V (2 at 2.44, 1 at 2.63 and 1 at 3.52 Å)", "Se2": "5 V (1 at 2.44, 2 at 2.61 and 2 at 2.77 Å)", "Se3": "3 V (2 at 2.44 and 1 at 2.47 Å)"}, "lowest_mixture_of_other_formulas": [{"formula": "V3Se4", "space_group": "C2/m", "share_of_atoms": 0.75, "formation_energy_eV_per_atom": -1.047, "structure_is_from": "the Materials Project"}, {"formula": "V6C5", "space_group": "P3_112", "share_of_atoms": 0.196, "formation_energy_eV_per_atom": -0.662, "structure_is_from": "the Materials Project"}, {"formula": "C", "share_of_atoms": 0.054}], "energy_above_that_mixture_meV_per_atom": 157}, "notes_on_the_results": {"notes": ["Through its 3 C and 3 Se, V1 shares edges with 10 V, and corners with 6 V (V–C/Se–V 174 to 179°). Through its 1 C and 5 Se, V2 shares edges with 8 V, and corners with 2 V (V–C/Se–V 174 to 178°). Through its 2 C and 4 Se, V3 shares edges with 10 V, and corners with 4 V (V–C/Se–V 174 to 179°).", "The strongest bonds, judged by their lengths, form layers, and the shortest contact between those is V–Se at 3.52 Å.", "It has no gap, as the valence and conduction bands overlap, by at least 0.39 eV."]}, "run_times": {"relaxation_and_ground_state": ["The learned potential PET-OMat, first guess at the structure, which DFT may not use (14 atoms): 10 s on 4 vCPUs (AMD EPYC).", "r²SCAN single point (14 atoms, 48 k-points, spin-polarised): 59 s on 4 vCPUs (AMD EPYC).", "r²SCAN single point, 2 runs (14 atoms, 192 k-points, spin-polarised, light settings): 77 s to 5.8 min each on 16 vCPUs (AMD EPYC).", "r²SCAN relaxation, 12 runs: from 20 s (14 atoms, 162 k-points, 8 steps) to 3.0 min (28 atoms, 90 k-points, spin-polarised, 9 steps) on 16 vCPUs (AMD EPYC), summing to 13 min.", "r²SCAN single point, 47 runs (light settings): from 5 s (14 atoms, 192 k-points) to 2.1 min (14 atoms, 192 k-points, spin-polarised) on 16 vCPUs, summing to 26 min.", "r²SCAN single point with band energies, 2 runs (28 atoms, 192 k-points, spin-polarised): 1.9 min (bands at 62 k-points) and 2.8 min (bands at 172 k-points) on 16 vCPUs (AMD EPYC).", "Together these used 13 vCPU-hours."]}}